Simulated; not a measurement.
{"formula": "Sr2ZnSbAs", "space_group": "P2_1/m", "property": "relaxed structure and formation energy", "method": {"name": "r²SCAN+rVV10", "program": "dft"}, "notes": ["A learned potential took the relaxation's first steps, and DFT finished it. No distortion of lower symmetry was looked for, except any that an order of spins or orbitals brings, so the crystal may be unstable against one.", "The values with spin–orbit coupling rest on a further run, with no atom moved. All the others leave it out.", "The hull is built from a list of measured and predicted phases of these elements, in the same method. Most of those were relaxed by a learned potential and then loosely by DFT, which in a few left the potential's cell as it was.", "A label such as Sr1 counts that element's sites, in the structure's order.", "Our list of phases has no other structure of this formula, so none was compared.", "Without spin–orbit coupling, a narrow gap in r²SCAN+rVV10 of a compound of Sb, Te, Hg or Tl can be too wide as well as too narrow."], "caution": "Some of these results are doubtful; see the notes after them.", "structure": {"cell": {"a": 7.617, "b": 4.459, "c": 9.41, "beta": 106.49}, "sites": [["Sr", "2e", 0.1884, 0.25, 0.3991], ["Sr", "2e", 0.2304, 0.25, 0.9683], ["Zn", "2e", 0.5075, 0.25, 0.7343], ["Sb", "2e", 0.6929, 0.25, 0.3028], ["As", "2e", 0.8269, 0.25, 0.8234]], "relaxed_in": "r²SCAN+rVV10", "before_relaxation": {"source": "a calculated one from the Alexandria database", "space_group": "P2_1/m", "cell": {"a": 7.761, "b": 4.496, "c": 9.528, "beta": 106.99}, "sites": [["Sr", "2e", 0.1872, 0.25, 0.3985], ["Sr", "2e", 0.2273, 0.25, 0.9684], ["Zn", "2e", 0.5049, 0.25, 0.7355], ["Sb", "2e", 0.6976, 0.25, 0.3019], ["As", "2e", 0.8253, 0.25, 0.8228]]}}, "values": {"formation_energy_eV_per_atom": -1.047, "energy_above_hull_meV_per_atom": 41, "cohesive_energy_eV_per_atom": 3.33, "band_gap_eV": 0.62, "gap_is_direct": false, "least_direct_gap_eV": 0.82, "density_g_per_cm3": 4.74, "volume_Å3_per_atom": 30.65, "magnetic_order": "none", "formation_energy_with_spin_orbit_eV_per_atom": -1.047, "band_gap_with_spin_orbit_eV": 0.58, "least_direct_gap_with_spin_orbit_eV": 0.79, "dimensions_of_bonding": 3, "is_polar": false, "nearest_neighbours_Å": {"Zn–As": 2.34, "Zn–Sb": 2.67, "Sr–As": 2.99}, "neighbours": {"Sr1": "2 As at 3.04 Å (94° apart), 1 Zn at 3.39 Å and 3 Sb (2 at 3.50 and 1 at 3.62 Å) [1 more Sb at 4.19 Å]", "Sr2": "3 As (1 at 2.99 and 2 at 3.08 Å), 1 Zn at 3.46 Å and 2 Sb at 3.56 Å [1 more Sb at 4.00 Å]", "Zn": "1 As at 2.34 Å and 2 Sb at 2.67 Å", "Sb": "2 Zn at 2.67 Å (113° apart) and 5 Sr (2 at 3.50, 2 at 3.56 and 1 at 3.62 Å) [1 more Sr at 4.00 Å]", "As": "1 Zn at 2.34 Å and 5 Sr (1 at 2.99, 2 at 3.04 and 2 at 3.08 Å) [AsZnSr₅ octahedron, angles 85 to 99°]"}, "lowest_mixture_of_other_formulas": [{"formula": "Sr2ZnAs2", "space_group": "Ibam", "share_of_atoms": 0.5, "formation_energy_eV_per_atom": -1.158, "structure_is_by_analogy": true}, {"formula": "Sr2ZnSb2", "space_group": "Ibam", "share_of_atoms": 0.5, "formation_energy_eV_per_atom": -1.017, "structure_is_by_analogy": true}], "energy_above_that_mixture_meV_per_atom": 41}, "notes_on_the_results": {"notes": ["With a gap as narrow as this crystal's, r²SCAN+rVV10 can put the wrong valley lowest, as it does in Ge.", "Through its 2 As, Sr1 shares an edge with 1 Sr, and corners with 6 Sr (Sr–As–Sr 94 to 170°). Through its 3 As, Sr2 shares edges with 3 Sr, and corners with 6 Sr (Sr–As–Sr 93 to 170°). That count leaves out Zn and Sb.", "The formation energy is relative to fcc Sr (ferromagnetic in r²SCAN+rVV10, unlike the real metal; the moments lower that metal by about 8 meV per Sr atom), hcp Zn, rhombohedral Sb and grey As.", "No moments survive from a start with parallel spins.", "The band gap is indirect, from Γ to a point near k = (0.31, 0.47, −0.17). The least direct gap lies at Γ. Here k is in the reciprocal axes of the conventional cell."], "on_the_method": {"known_error": "On compounds with a large volume per atom in our tests, it missed measured formation enthalpies by 0.06 eV per atom and volumes by 1.7% on average. Its competing phases and elements may have used any of our builds. Put on one zero, their energies agreed within 0.13 meV per atom in nine of ten, but about one magnetic run in fifty ended in another state."}}, "run_times": {"relaxation_and_ground_state": ["The learned potential PET-MAD, first guess at the structure, which DFT may not use (10 atoms): 17 s on 4 vCPUs (AMD EPYC).", "r²SCAN+rVV10 single point, 3 runs (10 atoms): from 12 s (32 k-points, spin-polarised) to 18 s (120 k-points) on 4 vCPUs (AMD EPYC), summing to 42 s.", "r²SCAN+rVV10 single point (10 atoms, 144 k-points): 10 s on 16 vCPUs (AMD EPYC).", "r²SCAN+rVV10 relaxation (10 atoms, 60 k-points, 6 steps): 13 s on 16 vCPUs (AMD EPYC).", "r²SCAN+rVV10 single point with band energies (10 atoms, 72 k-points, bands at 134 k-points): 13 s on 16 vCPUs (AMD EPYC).", "r²SCAN+rVV10 single point with band energies, 2 runs (10 atoms, 72 k-points): 14 s (bands at 16 k-points) and 15 s (bands at 15 k-points) on 4 vCPUs (AMD EPYC).", "r²SCAN+rVV10+SOC single point with band energies (10 atoms, 36 k-points, bands at 14 k-points): 10 s on 16 vCPUs (AMD EPYC).", "Together these used 18 vCPU-minutes."]}}